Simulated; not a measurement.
{"formula": "Gd3Al5O12", "space_group": "Ia-3d", "property": "Bader charges", "method": {"name": "r²SCAN, with Bader's analysis of the density", "program": "our DFT code", "known_error": "In our tests on over 100 crystals, our DFT code's and VASP's mean charges of an element differed by 0.01 e in the median, and by about 0.3 e at most, in perchlorates, where our DFT code's match a calculation with all the electrons."}, "notes": ["A Bader charge is not an oxidation state: in a salt it's usually smaller, and in an alloy it also counts how the atoms share the space.", "Our own script averages the atoms' charges, and gives any maximum of the density on a bond between two like atoms of a non-metal or metalloid to those atoms.", "The remaining notes are on the crystal's structure and ground state.", "The gap in r²SCAN is typically 20 to 30% too narrow, by our tests.", "r²SCAN can choose the wrong magnetic order, or give one to a crystal that really has none."], "caution": "The crystal's structure or ground state is in some doubt; see the notes after the results.", "values": {"mean_charges_e": {"Gd": 2.17, "Al": 2.57, "O": -1.61}, "mean_basin_volumes_Å3": {"Gd": 13.6, "Al": 3.4, "O": 13.7}}, "structure": {"cell": {"a": 12.107}, "sites": [["Gd", "24c", 0.125, 0, 0.25], ["Al", "16a", 0, 0, 0], ["Al", "24d", 0.375, 0, 0.25], ["O", "96h", 0.0317, 0.049, 0.6483]], "relaxed_in": "r²SCAN", "starting_structure": "a calculated one from the Materials Project"}, "ground_state": {"method": "r²SCAN", "program": "our DFT code", "energy_above_hull_meV_per_atom": 0, "magnetic_order": "antiferromagnetic", "kind_of_order_is_decided_in_this_method": false}, "notes_on_the_results": {"notes": ["The remaining notes are on the crystal's structure and ground state.", "The magnetic order is undecided, since the lowest states are too close to rank with confidence.", "The gap depends on the order: in r²SCAN and on the same k-points, another state, with a net moment of 7.0 μB per formula unit, has a gap that is 0.13 eV narrower."]}, "run_times": {"this_property": ["Our DFT code, r²SCAN single point with Bader charges (80 atoms, 4×4×4 k-mesh, spin-polarised): 4.1 min on 16 vCPUs (AMD EPYC)."]}}